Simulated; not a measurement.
{"formula": "RbKGeS3", "space_group": "C2/m", "property": "effective masses", "method": {"name": "r²SCAN+rVV10 without spin–orbit coupling or phonons, as the bare bands' conductivity masses, averaged over each edge's carriers at 300 K", "program": "The DFT code and BoltzTraP2 26.3.1", "known_error": "We have no test on bands as narrow as its holes', whose masses depend strongly on the functional, and whose real carriers often hop as small polarons, while in our tests the electrons' masses of 12 semiconductors were 8% off HSE06's."}, "notes": ["A carrier's mass is the harmonic mean over directions.", "The distance to the next band is the least at one k-point, among the states within 0.1 eV of the edge.", "Coordinates of k are in the reciprocal axes of the conventional cell.", "The remaining notes are on the crystal's structure and ground state.", "The gap in r²SCAN+rVV10 is typically 20 to 30% too narrow, by our tests."], "caution": "Some of these results are doubtful; see the notes after them.", "structure": {"cell": {"a": 13.224, "b": 6.764, "c": 9.521, "beta": 126.28}, "sites": [["Rb", "4i", 0.1937, 0, 0.8167], ["K", "4i", 0.4177, 0, 0.636], ["Ge", "4i", 0.124, 0, 0.1902], ["S", "4g", 0, 0.2485, 0], ["S", "4i", 0.1192, 0, 0.4124], ["S", "4i", 0.3047, 0, 0.2363]], "relaxed_in": "r²SCAN+rVV10", "starting_structure": "a calculated one, made by putting other elements into a structure from the Materials Project or the Crystallography Open Database and relaxing it with the learned potential PET-OMat"}, "values": {"electron_mass_mₑ": 1.0, "electron_masses_by_direction_mₑ": {"along b": 0.74, "at 21° from the normal to the ab plane": 0.8, "along [10−1]": 2.7}, "electron_density_of_states_mass_mₑ": 1.1, "effective_density_of_conduction_states_at_300_K_per_cm3": 2.9e+19, "conduction_bottom_at": "zone-boundary point k = (1, 0, −0.5)", "distance_to_the_next_conduction_band_eV": 0.87, "hole_mass_mₑ": 3.2, "hole_masses_by_direction_mₑ": {"along b": 1.8, "at 11° from the normal to the ab plane": 3.2, "at 11° from a": 10}, "hole_density_of_states_mass_mₑ": 4.1, "effective_density_of_valence_states_at_300_K_per_cm3": 2.1e+20, "valence_top_at": "Γ", "distance_to_the_next_valence_band_eV": 0.02}, "ground_state": {"method": "r²SCAN+rVV10", "program": "dft", "energy_above_hull_meV_per_atom": 0, "magnetic_order": "none"}, "notes_on_the_results": {"notes": ["HSE06 puts the valence top at zone-boundary point k = (1, 0, 0), so the holes' masses may differ from these."]}, "run_times": {"this_property": ["r²SCAN+rVV10 single point with band energies, 5 runs (12 atoms, 36 k-points): from 8 s to 22 s (both of those: bands at 320 k-points) on 16 vCPUs, summing to 66 s.", "BoltzTraP2, band interpolation and Boltzmann transport (12 atoms, 6 bands, 518 irreducible k-points): 9 s on 4 vCPUs (AMD EPYC).", "Together these used 18 vCPU-minutes."]}}